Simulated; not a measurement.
{"formula": "AlP", "crystal": "AlP", "space_group": "F-43m", "property": "how much a point defect lowers the lattice thermal conductivity", "of": {"defect": "Si on Al's site", "site": "4a (0, 0, 0)", "charge": 1, "unpaired_electrons": 0, "guest's_distance_from_that_site_in_r²SCAN_Å": 0.0, "masses_amu": {"Si": 28.1, "Al": 27.0}, "1e20_per_cm3_as_percent_of_the_atoms": 0.2}, "series": ["Defects on Al's site in AlP, at a charge of +1, as scatterers of heat", "Si on Al's site in AlP, at each charge, as a scatterer of heat", "Si on Al's site in different crystals, at a charge of +1, as a scatterer of heat"], "method": {"programs": "VASP 6.6.1 for the forces, phono3py 4.13 for three-phonon scattering and the Boltzmann equation, FourPhonon 1.3 for four-phonon scattering, and our own scripts for the sum over the three lowest branches, isotope scattering (by Tamura's formula), relaxations, force constants and T-matrix", "steps": ["The defect's spin and starting structure were taken from a separate search of ours in VASP, among several structures.", "It was relaxed in r²SCAN in supercells of 64 and 216 sites, and from r²SCAN's structure in HSE06 and in PBEsol in 64, each at that method's own lattice constants, in a uniform background charge. Since one k-point can distort a defect in the small supercell, r²SCAN relaxed it there with 4 symmetric ones, and the force that one alone then leaves was taken out of the other two methods' relaxations. Its distances and stretching constants are given for the large supercell in r²SCAN, and for the small one in the other two.", "In each of those, force constants were calculated for the guest and its first neighbours, and for any far-moved or spin-bearing atoms and their neighbours, by moves of ±0.02 Å, with symmetry used for equivalent atoms. In r²SCAN's small supercell that was done for the nearest 17 atoms, out to about the second neighbours, and every method takes the outer ones' part from there. HSE06 and PBEsol take the change from the small supercell to the large one from r²SCAN. Further out, to about 11 Å, the change in the force constants comes from the defect's strain and the pure crystal's third-order constants.", "Each phonon's rate of scattering is the T-matrix's, which holds to all orders for one defect in an endless crystal (after Mingo and others, 2010). It's averaged over the defect's orientations, multiplied by the concentration, and added to the phonon's other rates. A rate that is given for a frequency is a weighted mean over the phonons within about 12% of it, each scaled to it as the fourth power (or within about 20% and as the square, for the pure crystal's). So near a sharp resonance it can be far from the rate at that very frequency. Mass and bonds interfere, so their separate parts don't add up to the whole. A resonance here is a frequency at which one scattering channel's phase shift rises through an odd multiple of π/2, where that channel scatters as strongly as it can. It may be sharp or very broad, and is counted only if the shift goes on by at least 0.1π before it falls back. The shifts are found with the crystal's spectrum smoothed over about 0.2% of its highest frequency, so a resonance that needs a sharper feature of that spectrum, such as a flat band's edge, isn't counted. In 200 tests on coarser grids of frequencies and wavevectors, 96% gave the same result within 3%. In the others the lowest resonance moved by up to 60%, or was found on only one grid.", "The pure crystal was relaxed in each method, at 0 K and with no thermal expansion. HSE06's was relaxed in r²SCAN with the hybrid's change in the forces and stress added, as found in a supercell of 64 atoms.", "Its harmonic force constants come from moving each atom by ±0.02 Å, in r²SCAN in a supercell of 216 atoms. HSE06's and PBEsol's are those, plus the method's own difference from r²SCAN in 64 atoms. Each supercell has one k-point, away from Γ, and a cutoff of 420 eV. The dipoles' long-range part has VASP's Born charges in PBEsol, and the electronic permittivity in r²SCAN from our DFT code. It's multiplied by 1.00 in HSE06 and 0.90 in PBEsol, as fitted to their distant force constants.", "Its third- and fourth-order constants were fitted to the forces in small, randomly shaken supercells, in r²SCAN and in PBEsol. HSE06 has no fit of its own. It takes r²SCAN's, with the third order multiplied by 1.00, the ratio of the two methods' cubic forces in one shaken supercell.", "The conductivity is the lattice's alone, with three-phonon, four-phonon and natural isotope scattering, and is a mean over directions unless one is named. Relaxation times were summed over a mesh of 29,791 wavevectors, except in the three lowest branches, which our own script summed over 6,000 distinct ones that crowd towards Γ. There the three- and four-phonon rates are interpolated, with the three-phonon ones near Γ calculated on meshes two and four times as fine. For longer waves than were calculated, both are taken to fall as the square of the frequency. What the full solution of the Boltzmann equation adds to the relaxation times' result was taken from a mesh of 9,261 wavevectors, and the tunnelling between branches was added."], "known_error": "This method missed our pass mark against measurements at 300 K. For 11 impurities that give few free carriers, r²SCAN's added thermal resistivity is typically off by a factor of 1.6, either way, where the mark was 1.5. The worst three are off by 2.5 to 3, and the conductivity itself typically by 22%. Of 21 pairs of their samples that differ clearly, 15 are in the right order. A twelfth impurity gave no result. It's much worse for dopants that give free carriers. For five in Si, 3C-SiC and GaN, the measured added resistivity is typically four times r²SCAN's, and can be far more, probably because the carriers' own scattering is left out. So these values aren't those of a crystal with that many free carriers. The change in the force constants is cut off beyond the nearest atoms, in every method alike. Against r²SCAN's own forces for a frozen sound wave, on ten dopants, that put the bonds' part of the scattering off by about 10% in the middle of the acoustic band, and by a typical factor of 1.5 (2.7 at worst) at the lowest frequencies tested, either way. Against published calculations of 12 defects, r²SCAN's added resistivity is within 40% for nine. For three shallow dopants it's about two to four times smaller than theirs, which we haven't explained."}, "results": {"r²SCAN": {"mean_conductivity_at_300_K_without_free_carriers_W_per_m_K": {"pure": 107, "1e17 per cm³": 107, "1e18 per cm³": 107, "1e19 per cm³": 105, "1e20 per cm³": 90.9, "1e21 per cm³": 55.9}, "defects_per_cm3_that_lower_it_by": {"a tenth": 5.7e+19, "half": "over 1e21"}, "with_1e20_defects_per_cm3": {"fall_at_300_K_percent": 15, "added_thermal_resistivity_at_300_K_m_K_per_kW": 1.7, "conductivity_at_300_K_with_part_of_the_scattering_W_per_m_K": {"the change of mass alone": 107, "the change of the bonds alone": 90.3}, "other_conductivities_W_per_m_K": {"at 200 K": {"pure": 195, "with_defects": 151}, "at 400 K": {"pure": 73.8, "with_defects": 65.3}, "at 600 K": {"pure": 44.3, "with_defects": 41.2}, "with boundaries that limit free paths to 20 nm, at 300 K": {"pure": 14.5, "with_defects": 13.2}, "with boundaries that limit free paths to 100 nm, at 300 K": {"pure": 37.5, "with_defects": 31.9}, "with boundaries that limit free paths to 1000 nm, at 300 K": {"pure": 76.3, "with_defects": 62.9}}, "below_which_half_of_the_heat_is_carried_by_relaxation_times_at_300_K": {"frequency_THz": {"pure": 3.4}, "free_path_nm": {"pure": 190}}, "mean_scattering_rates_of_phonons_at_300_K_per_ns": {"1 THz": {"by_the_defects": 0.011, "by_their_mass_alone": 5.7e-05, "by_their_bonds_alone": 0.011, "in_the_pure_crystal": 2.7}, "1.5 THz": {"by_the_defects": 0.058, "by_their_mass_alone": 0.00032, "by_their_bonds_alone": 0.059, "in_the_pure_crystal": 5.5}, "2 THz": {"by_the_defects": 0.22, "by_their_mass_alone": 0.0012, "by_their_bonds_alone": 0.22, "in_the_pure_crystal": 6.9}, "3 THz": {"by_the_defects": 2.4, "by_their_mass_alone": 0.01, "by_their_bonds_alone": 2.5, "in_the_pure_crystal": 25}, "4 THz": {"by_the_defects": 14, "by_their_mass_alone": 0.061, "by_their_bonds_alone": 14, "in_the_pure_crystal": 40}, "6 THz": {"by_the_defects": 30, "by_their_mass_alone": 0.1, "by_their_bonds_alone": 32, "in_the_pure_crystal": 56}}}, "lowest_resonance": "none up to 7.2 THz, below which over 90% of the pure crystal's heat is carried", "the_guest's_neighbours": [{"to": "4 P", "distance_Å": 2.29, "stretching_constant_eV_per_Å2": 7.0}], "Al's_neighbours_in_the_pure_crystal": [{"to": "4 P", "distance_Å": 2.37, "stretching_constant_eV_per_Å2": 6.3}], "principal_stiffnesses_against_moving_that_atom_alone_eV_per_Å2": {"Si": [14.2, 14.2, 14.2], "Al in the pure crystal": [11.3, 11.3, 11.3]}}, "HSE06": {"mean_conductivity_at_300_K_without_free_carriers_W_per_m_K": {"pure": 107, "1e17 per cm³": 107, "1e18 per cm³": 107, "1e19 per cm³": 105, "1e20 per cm³": 90.3, "1e21 per cm³": 55.4}, "defects_per_cm3_that_lower_it_by": {"a tenth": 5.5e+19, "half": "over 1e21"}, "with_1e20_defects_per_cm3": {"fall_at_300_K_percent": 16, "added_thermal_resistivity_at_300_K_m_K_per_kW": 1.7, "conductivity_at_300_K_with_part_of_the_scattering_W_per_m_K": {"the change of mass alone": 107, "the change of the bonds alone": 89.7}, "other_conductivities_W_per_m_K": {"at 200 K": {"pure": 194, "with_defects": 150}, "at 400 K": {"pure": 73.2, "with_defects": 64.7}, "at 600 K": {"pure": 44.3, "with_defects": 41.0}, "with boundaries that limit free paths to 20 nm, at 300 K": {"pure": 14.3, "with_defects": 12.9}, "with boundaries that limit free paths to 100 nm, at 300 K": {"pure": 36.7, "with_defects": 31.0}, "with boundaries that limit free paths to 1000 nm, at 300 K": {"pure": 75.0, "with_defects": 61.5}}, "below_which_half_of_the_heat_is_carried_by_relaxation_times_at_300_K": {"frequency_THz": {"pure": 3.2}, "free_path_nm": {"pure": 220}}, "mean_scattering_rates_of_phonons_at_300_K_per_ns": {"1 THz": {"by_the_defects": 0.012, "by_their_mass_alone": 5.7e-05, "by_their_bonds_alone": 0.012, "in_the_pure_crystal": 2.7}, "1.5 THz": {"by_the_defects": 0.064, "by_their_mass_alone": 0.00032, "by_their_bonds_alone": 0.065, "in_the_pure_crystal": 5.5}, "2 THz": {"by_the_defects": 0.24, "by_their_mass_alone": 0.0012, "by_their_bonds_alone": 0.25, "in_the_pure_crystal": 6.8}, "3 THz": {"by_the_defects": 2.8, "by_their_mass_alone": 0.011, "by_their_bonds_alone": 2.9, "in_the_pure_crystal": 24}, "4 THz": {"by_the_defects": 16, "by_their_mass_alone": 0.065, "by_their_bonds_alone": 16, "in_the_pure_crystal": 42}, "6 THz": {"by_the_defects": 36, "by_their_mass_alone": 0.11, "by_their_bonds_alone": 39, "in_the_pure_crystal": 55}}}, "lowest_resonance": "none up to 7.2 THz, below which over 90% of the pure crystal's heat is carried", "the_guest's_neighbours": [{"to": "4 P", "distance_Å": 2.28, "stretching_constant_eV_per_Å2": 7.4}], "Al's_neighbours_in_the_pure_crystal": [{"to": "4 P", "distance_Å": 2.37, "stretching_constant_eV_per_Å2": 6.5}], "principal_stiffnesses_against_moving_that_atom_alone_eV_per_Å2": {"Si": [14.7, 14.7, 14.7], "Al in the pure crystal": [11.4, 11.4, 11.4]}}, "PBEsol": {"mean_conductivity_at_300_K_without_free_carriers_W_per_m_K": {"pure": 84.3, "1e17 per cm³": 84.3, "1e18 per cm³": 84.1, "1e19 per cm³": 83.0, "1e20 per cm³": 74.2, "1e21 per cm³": 48.2}, "defects_per_cm3_that_lower_it_by": {"a tenth": 8e+19, "half": "over 1e21"}, "with_1e20_defects_per_cm3": {"fall_at_300_K_percent": 12, "added_thermal_resistivity_at_300_K_m_K_per_kW": 1.6, "conductivity_at_300_K_with_part_of_the_scattering_W_per_m_K": {"the change of mass alone": 84.2, "the change of the bonds alone": 73.9}, "other_conductivities_W_per_m_K": {"at 200 K": {"pure": 153, "with_defects": 125}, "at 400 K": {"pure": 57.6, "with_defects": 52.6}, "at 600 K": {"pure": 34.6, "with_defects": 32.7}, "with boundaries that limit free paths to 20 nm, at 300 K": {"pure": 12.0, "with_defects": 11.0}, "with boundaries that limit free paths to 100 nm, at 300 K": {"pure": 28.6, "with_defects": 24.9}, "with boundaries that limit free paths to 1000 nm, at 300 K": {"pure": 57.2, "with_defects": 49.2}}, "below_which_half_of_the_heat_is_carried_by_relaxation_times_at_300_K": {"frequency_THz": {"pure": 2.6}, "free_path_nm": {"pure": 310}}, "mean_scattering_rates_of_phonons_at_300_K_per_ns": {"1 THz": {"by_the_defects": 0.016, "by_their_mass_alone": 7.1e-05, "by_their_bonds_alone": 0.016, "in_the_pure_crystal": 3.0}, "1.5 THz": {"by_the_defects": 0.09, "by_their_mass_alone": 0.00041, "by_their_bonds_alone": 0.092, "in_the_pure_crystal": 6.0}, "2 THz": {"by_the_defects": 0.37, "by_their_mass_alone": 0.0016, "by_their_bonds_alone": 0.38, "in_the_pure_crystal": 7.8}, "3 THz": {"by_the_defects": 6.2, "by_their_mass_alone": 0.02, "by_their_bonds_alone": 6.4, "in_the_pure_crystal": 37}, "4 THz": {"by_the_defects": 27, "by_their_mass_alone": 0.095, "by_their_bonds_alone": 28, "in_the_pure_crystal": 71}, "6 THz": {"by_the_defects": 61, "by_their_mass_alone": 0.1, "by_their_bonds_alone": 66, "in_the_pure_crystal": 87}}}, "lowest_resonance": "none up to 6.7 THz, below which over 90% of the pure crystal's heat is carried", "the_guest's_neighbours": [{"to": "4 P", "distance_Å": 2.29, "stretching_constant_eV_per_Å2": 7.0}], "Al's_neighbours_in_the_pure_crystal": [{"to": "4 P", "distance_Å": 2.37, "stretching_constant_eV_per_Å2": 6.3}], "principal_stiffnesses_against_moving_that_atom_alone_eV_per_Å2": {"Si": [13.6, 13.6, 13.6], "Al in the pure crystal": [10.8, 10.8, 10.8]}}}, "agreement": "At 300 K, 1e20 of these defects per cm³ lower the mean conductivity by 15% in r²SCAN, 16% in HSE06 and 12% in PBEsol. So the methods agree closely on the added resistivity, whose largest value is 1.07 times the smallest. Beside that of the Al that it replaces, the guest's mean stiffness is 25% higher in r²SCAN, 30% higher in HSE06 and 26% higher in PBEsol. In every method the change of the bonds alone scatters more than that of mass. None of them has a resonance in the range that was searched.", "structure": {"host": {"cell_in_Å": {"r²SCAN": {"a": 5.473}, "HSE06": {"a": 5.47}, "PBEsol": {"a": 5.471}}, "sites_in_r²SCAN": [["Al", "4a", 0.0, 0.0, 0.0], ["P", "4c", 0.25, 0.25, 0.25]], "starting_structure": "a measured one from the Crystallography Open Database"}, "the_guest's_place_in_r²SCAN_as_fractions_of_the_cell": [0.0, 0.0, 0.0], "nearby_atoms_in_r²SCAN_in_Å_from_the_guest_with_x_along_a_and_y_in_the_plane_of_a_and_b": [["Si", 0.0, 0.0, 0.0], ["P", 1.32, 1.32, 1.32], ["P", -1.32, -1.32, 1.32], ["P", -1.32, 1.32, -1.32], ["P", 1.32, -1.32, -1.32], ["Al", 2.74, 2.74, -0.03], ["Al", -2.74, -2.74, -0.03], ["Al", -2.73, -0.03, -2.74], ["Al", 0.03, 2.74, -2.74], ["Al", 2.74, -0.03, 2.73], ["Al", 0.03, -2.74, 2.74], ["Al", 2.74, -2.73, 0.03], ["Al", -0.03, -2.73, -2.74], ["Al", 2.74, 0.03, -2.74], ["Al", -2.73, 2.74, 0.03], ["Al", -2.74, 0.03, 2.74], ["Al", -0.03, 2.74, 2.73]]}, "notes": {"on all the methods": ["These values are for this defect alone, spread at random, with no clusters or precipitates. The higher concentrations may be far more than the crystal can dissolve.", "A charged defect comes with free carriers or with other defects that balance its charge, and their own scattering is left out, as is any heat that carriers conduct. For a shallow dopant, the free carriers can scatter more than the dopant does.", "The charge's pull on the ions is included only within the supercell. In 16 tests in r²SCAN, carrying it on to 11 Å by Coulomb's law typically raised the added resistivity by about 10% (from −4 to +21%), so it's probably a little low here, unless other charges screen that pull. The rates at the lowest frequencies typically rose by half, and at most nearly threefold, while some others fell. In 56 more tests it moved the lowest resonance by over 10% in about a tenth, and at most by a factor of two.", "Spin–orbit coupling is left out.", "In r²SCAN, the added resistivity at 1e20 per cm³ changes by 0.1% without the finest mesh of wavevectors, by relaxation times, and by 4.6% if the second neighbours' own force constants come from the strain alone.", "The pure crystal's own force constants and scattering rates were calculated once beforehand, in 86 core-hours, which the runs below leave out.", "VASP prints its BRMIX warning once in a charged cell's first, rough run, since that starts from neutral atoms' density. That one is harmless."]}, "run_times": ["r²SCAN relaxation in VASP, 2 runs (64 to 216 atoms): 224 to 552 s each on 32 vCPUs (AMD EPYC).", "r²SCAN relaxation in VASP (64 atoms): 42 s on 16 vCPUs (AMD EPYC).", "r²SCAN force constants in VASP (64 atoms): 765 s on 16 vCPUs (Intel Xeon).", "the change in the force constants, and the supercell's stability, 4 runs: 1 to 3 s each on 4 vCPUs (AMD EPYC, Intel Xeon).", "r²SCAN force constants in VASP, 2 runs (216 atoms): 954 to 1,868 s each on 32 vCPUs (AMD EPYC, Intel Xeon).", "the T-matrix, and the Boltzmann equation in phono3py, 3 runs: 320 to 423 s each on 16 vCPUs (AMD EPYC).", "the scattering's phase shifts, for any resonances, 3 runs: 62 to 99 s each on 16 vCPUs (AMD EPYC).", "HSE06 relaxation in VASP (64 atoms): 498 s on 16 vCPUs (AMD EPYC).", "HSE06 force constants in VASP (64 atoms): 879 s on 16 vCPUs (Intel Xeon).", "PBEsol relaxation in VASP (64 atoms): 36 s on 16 vCPUs (AMD EPYC).", "PBEsol force constants in VASP (64 atoms): 148 s on 16 vCPUs (Intel Xeon)."]}